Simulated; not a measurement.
{"formula": "TaFe4Sn", "space_group": "F-43m", "property": "orbital make-up of the electronic states", "method": {"name": "r²SCAN, with Löwdin's projections of the states", "program": "our DFT code", "known_error": "In our tests on 61 crystals, our DFT code and VASP agreed within 0.05 eV on a centre and 1 point on a share nine times in ten, but another choice of orbitals often changes a share by 10 to 60% of itself, and typically moves a centre by 0.1 eV, or by 0.3 for an early metal's d and 0.7 for a metal's p."}, "notes": ["Our DFT code projects the states on free atoms' orbitals, made orthogonal by Löwdin's method, and our own script averages over energy, so counts and shares are approximate.", "A shell's centre is the mean energy of the middle 80% of its filled states, over all its element's atoms, and its marks are the means around their 10% and 90% points. Its count includes its share of the bonds, so a formally empty shell has one too.", "Energies are from the Fermi level, and states are counted down to −12 eV, or −17 for Ta 5d, Sn 5s and Sn 5p. A shell may have gaps between its marks, so its centre is a mean and needn't be a level. Weight in a distant band can pull a mark far out, and the centre too.", "Densities of states are of both spins, and are converged to about 5%, except beside narrow peaks and in dips. Those at the Fermi level are averaged over about 0.1 eV, so beside a steep edge they take in its tail.", "The rest of the states lies in shells that aren't named, such as most elements' outer s, or in no orbital, as between the atoms. Most metals' empty p shells aren't projected on, so their neighbours' counts and shares take in part of that weight.", "These states are calculated without spin–orbit coupling, which would split Sn 5p and Ta 5d.", "The remaining notes are on the crystal's structure and ground state.", "r²SCAN puts the magnetic metals Cr, Fe and Co too low in energy beside many of their compounds, so one that has been made can seem unstable, most of all where that element is among its competing phases. r²SCAN puts grey tin, the reference for Sn, about 0.1 eV per atom too far below white tin, the metal (against the real difference in Mehl et al., arXiv:2010.07168). So a metal's formation energy can be about 0.1 eV too high for each Sn atom, as our fit to measured intermetallics also finds, with a wide scatter. That changes its energy above the hull only where elemental Sn is a competing phase.", "The magnetic orders were compared without spin–orbit coupling, which is strong on Ta, and can change which is lowest.", "r²SCAN can give a metal moments that are too large, or that the real one lacks, and can choose the wrong order."], "values": {"filled_shells": {"Ta 5d": {"electrons_per_atom": 4.2, "centre_eV": -2.59, "lower_mark_eV": -5.4, "upper_mark_eV": -0.6}, "Fe 3d": {"electrons_per_atom": 6.8, "centre_eV": -2.51, "lower_mark_eV": -4.5, "upper_mark_eV": -0.7}, "Sn 5s": {"electrons_per_atom": 1.3, "centre_eV": -8.74, "lower_mark_eV": -10.1, "upper_mark_eV": -3.8}, "Sn 5p": {"electrons_per_atom": 3.2, "centre_eV": -4.09, "lower_mark_eV": -6.5, "upper_mark_eV": -0.8}}, "states_at_the_fermi_level_per_eV_per_atom": 0.24, "mean_states_per_eV_per_atom_in_ranges_from_the_fermi_level": {"−1.5 to 0 eV": 1.04, "−0.3 to 0 eV": 0.81, "0 to 0.3 eV": 0.18, "0 to 1.5 eV": 0.61}, "shares_at_the_fermi_level_percent": {"Fe 3d": 61, "Ta 5d": 14, "Sn 5p": 11, "Sn 5s": 1, "the rest": 13}, "states_at_the_fermi_level_per_eV_per_atom_of_its_element": {"Ta 5d": 0.19, "Fe 3d": 0.22, "Sn 5s": 0.015, "Sn 5p": 0.15}}, "structure": {"cell": {"a": 6.946}, "sites": [["Ta", "4a", 0, 0, 0], ["Fe", "16e", 0.6253, 0.6253, 0.6253], ["Sn", "4c", 0.25, 0.25, 0.25]], "relaxed_in": "r²SCAN", "starting_structure": "a calculated one from the Alexandria database"}, "ground_state": {"method": "r²SCAN", "program": "our DFT code", "energy_above_hull_meV_per_atom": 21, "magnetic_order": "ferrimagnetic"}, "notes_on_the_results": {"notes": ["Within 1.5 eV of the Fermi level the density of states, per eV and atom and averaged over about 0.1 eV, is highest (1.57) at −1.10 eV. It stays above half of that from −1.43 to −0.78 eV. Within 1.5 eV of the Fermi level it is lowest (0.16) at +0.10 eV."]}, "run_times": {"this_property": ["Our DFT code, r²SCAN single point with density of states (6 atoms, 9×9×9 k-mesh, 16×16×16 k-mesh for the density of states, spin-polarised): 64 s on 4 vCPUs (AMD EPYC)."]}}